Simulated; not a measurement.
{"formula": "LaAg2Al2", "space_group": "P4/nmm", "property": "plasma frequency and Fermi velocity", "method": {"name": "r²SCAN", "program": "The DFT code and BoltzTraP2 26.3.1", "known_error": "In our tests on 28 metals, its plasma frequencies missed the measured ones by 13% in the median and were mostly too high, most of all in the magnets Fe and FeSn, at 1.7 and 2.6 times the measured."}, "notes": ["BoltzTraP2 interpolated the bands from 1560 irreducible k-points. The sums over the Fermi surface are at 300 K, without spin–orbit coupling. The plasma frequency is Drude's, unscreened. All electrons are taken to have one mean free path λ, which isn't calculated. Correlations that make electrons heavier are left out."], "values": {"plasma_frequency_eV": 4.71, "rms_fermi_velocity_1e5_m_per_s": 5.56, "resistivity_times_mean_free_path_1e-16_ohm_m2": 13.3, "lowest_plasma_frequency_eV": 3.88, "highest_plasma_frequency_eV": 5.07, "resistivity_times_mean_free_path_along_best_axis_1e-16_ohm_m2": 11.5, "resistivity_times_mean_free_path_along_worst_axis_1e-16_ohm_m2": 19.6}, "structure": {"origin_choice": 2, "cell": {"a": 4.447, "c": 10.792}, "sites": [["La", "2c", 0.25, 0.25, 0.2509], ["Ag", "2a", 0.75, 0.25, 0], ["Ag", "2c", 0.25, 0.25, 0.6298], ["Al", "2b", 0.75, 0.25, 0.5], ["Al", "2c", 0.25, 0.25, 0.8687]], "relaxed_in": "r²SCAN", "starting_structure": "a calculated one from the Alexandria database"}, "ground_state": {"method": "r²SCAN", "program": "dft", "energy_above_hull_meV_per_atom": 25, "magnetic_order": "none"}, "notes_on_the_results": {"notes": ["The plasma frequency is 5.07 eV in the ab plane and 3.88 along c, with a root mean square of 4.71. On their own k-mesh, these sums have 0.58 states per eV and atom at the Fermi level.", "The resistivity times λ is 11.5 × 10⁻¹⁶ Ω m² in the ab plane and 19.6 along c, with a harmonic mean of 13.3."]}, "run_times": {"this_property": ["r²SCAN single point with band energies (10 atoms, 200 k-points, bands at 50 k-points): 19 s on 4 vCPUs (AMD EPYC).", "r²SCAN single point with band energies, 9 runs (10 atoms, 200 k-points): from 6 s (bands at 105 k-points) to 24 s (bands at 637 k-points) on 16 vCPUs (AMD EPYC), summing to 2.8 min.", "BoltzTraP2, band interpolation and Boltzmann transport, 5 runs (10 atoms): from 5 s (8 bands, 50 irreducible k-points) to 19 s (7 bands, 1,560 irreducible k-points) on 4 vCPUs (AMD EPYC), summing to 41 s.", "Together these used 49 vCPU-minutes."]}}